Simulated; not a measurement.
{"step": "MoOF* → MoF* + O*", "covered_by": "N*, 8 in the cell, or 7.1 a nm²", "face": "Mo(110)", "about": "Part of a network of reactions for the thermal atomic layer deposition of Mo on itself. The slab was cut from the crystal at rev-vdW-DF2's lattice (a = 3.149 Å), and is 6.7 Å thick, with its lowest 50% of atoms held. In rev-vdW-DF2's tests of this slab with Cl, CO and an adatom, a finer k-mesh than the energies' moved an energy of adsorption by up to 0.03 eV (1.5%), a wider cell (where the site was the same) by 0.02 eV (0.8%), and more held layers by 0.02 eV (0.9%), where the percentages are of those energies' mean size. ", "method": "Plane-wave PAW DFT in our DFT code. rev-vdW-DF2 made the structures and vibrations, from starts that learned potentials proposed, and r²SCAN+rVV10, optB88-vdW and RPBE are single points on those structures. optB88-vdW is close kin to rev-vdW-DF2, so their agreement shows little. RPBE has no dispersion, so it binds large fragments too weakly, to the slab and to each other. A star marks what is adsorbed. Energies are electronic, with no zero-point energy unless they say so. PET-MAD ran with D3 dispersion. The slab is Mo64, with its lowest 32 atoms held, in a cell of 1.12 nm² by 25 Å, with a dipole correction. Its k-mesh is 2×2 shifted for structures and 3×3 for energies, which are extrapolated from a Gaussian smearing of 0.2 eV. Each energy had a search for lower electronic states. rev-vdW-DF2's also tested for a magnet, and the other methods have spin only where it found one. In a bond or a structure the slab's atoms are marked (s) and the layer's (l), and z is from the slab's highest atom under the layer alone. Atoms count as bonded within 1.22 times the sum of their covalent radii plus 0.1 Å, and hollows of different stacking aren't told apart. Wavenumbers are with the slab held still, so by the reduced mass the stretch of a bond to one of its atoms is too low, by up to about half where that atom is much the lighter. The layer is held still too, so the stretch of a heavy atom's bond to one of its light atoms can be several times too low. The layer's copies are spectators, and whatever the equation names is added to them. Every structure has that same count, which stay whole on the slab but are arranged anew, and its energy is taken against the layer alone, as its own search arranged it, which needn't be the lowest way. What is added can squeeze the spectators into the rest of a small cell, which can cost more than on a wide face at this coverage. Only a metal atom that is added, bare or in a complex, may bond to spectators, and not if one of its ligands is their like. Any other bond to one counts as another species, and so as another step. Whether such a layer would form, or last at a process's temperature, isn't tested here. Each reactant and product is at its lowest found, in a cell of its own with the whole layer.", "the_layer_alone_in_rev-vdW-DF2": {"copies_by_their_bonds": {"N to 3 Mo": 6, "N to 4 Mo": 2}}, "search": "The learned potential PET-MAD began 18 scans and 40 guesses with the bonds half made, tried tops in 80 further arrangements of the spectators, and refined the lowest. DFT tried 1 of its lowest paths, and a lower one may exist. Moves between sites, of the spectators too, are taken to be faster than the step.", "known_errors": ["Against 15 barriers of small molecules on Ru, Rh, Ir and NiAl, derived from measurements (three are those of functionals that match molecular beams, one of them RPBE), the mean absolute error was 0.41 eV (46% of the mean size) in rev-vdW-DF2, 0.50 (55%) in r²SCAN+rVV10, 0.35 (39%) in optB88-vdW and 0.16 (18%) in RPBE. On average rev-vdW-DF2 put the 7 from the gas 0.56 eV (77%) too low, the 5 splittings on the surface 0.29 eV (31%) too low and the 3 recombinations 0.28 eV (22%) too high. In rev-vdW-DF2, 29 differences between them of over 0.2 eV (0.87 on average) were 58% off, and 86% had the right sign. So rev-vdW-DF2 missed our pass mark (0.2 eV and 25%, with differences under 50% off and 85% right in sign). RPBE met it. Trends between faces are barely tested. No measured case had a halogen, a precursor or a large ligand, or was on Mo or a silicide.", "In all 26 whole reactions that were checked against tabulated enthalpies (of metal halides, carbonyls and RuO₄), all four methods put the way from the gaseous precursor to the film too far uphill, by a mean 1.6 to 1.9 eV a molecule (47% to 57% of the mean size). Their spread doesn't show this error, and how it's shared among the steps is unknown.", "That check is of clean faces. Among spectators only two values were checked, water's binding among O on Ru and CO's barrier to burning among O on Rh (with 0.44 of a layer, against the measured 0.5), and the mean absolute error was 0.18 eV (20% of the mean size) in rev-vdW-DF2, 0.33 (37%) in r²SCAN+rVV10, 0.18 (21%) in optB88-vdW and 0.27 (30%) in RPBE. These are too few for a pass.", "A lower arrangement may exist. A fragment that is no step's reactant has seldom had such a start.", "Of 161 random states and tops on covered faces, a search twice as long from another seed found one lower by over 0.1 eV for 29 (18%), by 1.12 eV at most, and only a higher one for 25. It found one for 1 of the 2 that had none.", "In 14 random cases with no spin in the narrower cells, VASP's r²SCAN+rVV10 gave the saddles' heights over their two ends within 0.008 eV of this program's on average (1.0% of their mean size), and 0.04 eV at worst."], "outcome": "The top is a saddle that was converged on DFT's forces, with a negative curvature along its mode. DFT relaxations from its two sides gave the structures before and after it. Those could stop at 0.05 eV/Å, so either may be a shelf and no true minimum.", "top_above_the_reactants_eV": {"covered": {"rev-vdW-DF2": 0.35, "r²SCAN+rVV10": 0.37, "optB88-vdW": 0.36, "RPBE": 0.38, "range": "0.03 eV, 8% of their mean size (0.02 eV without RPBE)"}, "clean": {"rev-vdW-DF2": 0.67, "r²SCAN+rVV10": 0.67, "optB88-vdW": 0.65, "RPBE": 0.56}}, "top_above_the_products_eV": {"covered": {"rev-vdW-DF2": 0.98, "r²SCAN+rVV10": 0.96, "optB88-vdW": 0.99, "RPBE": 1.07, "range": "0.11 eV, 11% of their mean size (0.03 eV without RPBE)"}, "clean": {"rev-vdW-DF2": 0.77, "r²SCAN+rVV10": 0.81, "optB88-vdW": 0.75, "RPBE": 0.77}}, "reaction_energy_eV": {"covered": {"rev-vdW-DF2": -0.63, "r²SCAN+rVV10": -0.59, "optB88-vdW": -0.63, "RPBE": -0.7, "range": "0.11 eV, 17% of their mean size (0.04 eV without RPBE)", "signs": "agree"}, "clean": {"rev-vdW-DF2": -0.1, "r²SCAN+rVV10": -0.15, "optB88-vdW": -0.11, "RPBE": -0.21}}, "rise_of_the_top_from_the_clean_face_eV": {"rev-vdW-DF2": 0.18, "r²SCAN+rVV10": 0.3, "optB88-vdW": 0.28, "RPBE": 0.45, "range": "0.27 eV, 89% of their mean size (0.12 eV without RPBE)", "signs": "agree"}, "rates": {"about": "By transition-state theory, at kT/h over the highest in free energy of the top and the two sides, with no tunnelling, diffusion or count of equivalent paths. Where two fragments meet, a constant is per site, and is to be multiplied by both coverages. The adsorbate's atoms vibrate harmonically on a rigid slab, with imaginary modes and those under 50 cm⁻¹ raised to that, which understates the entropy of what is loosely bound. They leave out the layer's own vibrations and the entropy of its arrangements.", "°C": [200, 300, 400], "forward": {"rev-vdW-DF2_zero_point_change_to_the_top_eV": 0.0, "rev-vdW-DF2_prefactor_over_the_top_at_300_°C_per_s": "1.8e+12", "log10_rate_constant_per_s": {"rev-vdW-DF2": [8.5, 9.2, 9.6], "r²SCAN+rVV10": [8.3, 9.0, 9.5], "optB88-vdW": [8.4, 9.1, 9.6], "RPBE": [8.3, 9.0, 9.5], "range": [0.2, 0.2, 0.1], "range_without_RPBE": [0.2, 0.2, 0.1]}}, "backward": {"rev-vdW-DF2_zero_point_change_to_the_top_eV": -0.02, "rev-vdW-DF2_prefactor_over_the_top_at_300_°C_per_s": "3.7e+12", "log10_rate_constant_per_s": {"rev-vdW-DF2": [2.3, 4.1, 5.4], "r²SCAN+rVV10": [2.6, 4.3, 5.6], "optB88-vdW": [2.2, 4.0, 5.3], "RPBE": [1.3, 3.3, 4.7], "range": [1.3, 1.0, 0.9], "range_without_RPBE": [0.4, 0.3, 0.3]}}}, "in_rev-vdW-DF2": {"apart": {"MoOF*": "Mo to 4 Mo; O to 3 Mo; Mo to a spectator's N", "MoF*": "Mo to 3 Mo; Mo to a spectator's N (×2)", "O*": "O to 3 Mo"}, "along_the_path": {"before": {"eV_against_the_top_on_the_structures_mesh": -0.03, "parting_Mo1–O3_Å": 2.25, "bonded": "Mo to 4 Mo; O to 3 Mo; Mo to a spectator's N (×2)"}, "top": {"eV_against_the_top_on_the_structures_mesh": 0.0, "parting_Mo1–O3_Å": 2.59, "bonded": "Mo to 4 Mo; O to 3 Mo; Mo to a spectator's N (×2)"}, "after": {"eV_against_the_top_on_the_structures_mesh": -0.04, "parting_Mo1–O3_Å": 3.05, "bonded": "Mo to 4 Mo; O to 3 Mo; Mo to a spectator's N (×2)"}}, "at_the_top": {"bonds_to_the_slab_Å": {"Mo1–Mo(s)": [2.47, 2.8, 2.91, 3.27], "O3–Mo(s)": [2.01, 2.04, 2.12]}, "own_bonds_Å": {"Mo1–F2": 1.88}, "bader_charge_e": -0.15, "bader_charges_e": {"Mo1": 1.49, "F2": -0.61, "O3": -1.04}, "work_function_eV": {"the_layer_alone": 5.34, "with_it": 5.52}, "wavenumbers_cm-1": "51 70 138 215 222 368 402 474 627", "to_the_nearest_spectators_Å": ["Mo1–N(l) 1.93", "Mo1–N(l) 2.10", "O3–N(l) 2.76"], "structure_Å": "Mo1 0.00 0.00 1.95; F2 -0.12 -0.65 3.71; O3 0.28 -2.46 1.20; Mo(s) 0.65 -0.95 -0.24; Mo(s) -0.28 1.79 -0.18; Mo(s) 2.26 1.42 0.06; Mo(s) -1.98 -0.69 -0.07; Mo(s) 1.52 -3.47 -0.07; Mo(s) -1.25 -3.16 0.12; N(l) -1.52 0.93 1.22; N(l) 1.97 -0.13 1.23; N(l) 1.07 -5.10 1.02"}}, "doubts": ["Some of these results are doubtful; see the notes after them."], "notes_on_the_results": {"doubts": ["On a rigid slab the saddle has no imaginary mode, so its lowest one is left out of the rates."]}, "run_times": ["a search for a fragment's layers with the learned potential PET-MAD (86 atoms): 2,232 s on 16 vCPUs (AMD EPYC).", "anneals by molecular dynamics, and relaxations with a learned potential, and not DFT (72 atoms): 93 s on one shared H100.", "relaxations with a learned potential, and not DFT (72 atoms): 2 s on one shared H100.", "rev-vdW-DF2 relaxation of a slab in our DFT code, 5 runs (72 atoms): 46 to 66 s each on 16 vCPUs (AMD EPYC).", "rev-vdW-DF2 single point on a slab in our DFT code, with a search for lower electronic states, 4 runs (72 to 75 atoms): 85 to 920 s each on 16 vCPUs (AMD EPYC, Intel Xeon).", "a search for a fragment's poses with the learned potential PET-MAD (67 atoms): 117 s on 16 vCPUs (AMD EPYC).", "a search for a step's saddles with the learned potential PET-MAD, 2 runs (67 to 75 atoms): 489 to 2,048 s each on 16 vCPUs (AMD EPYC, Intel Xeon).", "a search for a fragment's poses among spectators with the learned potential PET-MAD (75 atoms): 691 s on 16 vCPUs (Intel Xeon).", "rev-vdW-DF2 search for a saddle and its ends in our DFT code, with the learned potential PET-MAD choosing the steps (75 atoms): 800 s on 16 vCPUs (Intel Xeon).", "r²SCAN+rVV10 single point on a slab in our DFT code, with a search for lower electronic states, 2 runs (72 to 75 atoms): 176 to 281 s each on 16 vCPUs (AMD EPYC, Intel Xeon).", "optB88-vdW single point on a slab in our DFT code, with a search for lower electronic states, 2 runs (72 to 75 atoms): 123 to 127 s each on 16 vCPUs (AMD EPYC, Intel Xeon).", "RPBE single point on a slab in our DFT code, with a search for lower electronic states, 2 runs (72 to 75 atoms): 41 to 61 s each on 16 vCPUs (AMD EPYC).", "rev-vdW-DF2 force constants of an adsorbate by finite differences in our DFT code (75 atoms): 243 s on 16 vCPUs (AMD EPYC)."]}